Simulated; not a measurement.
{"material": "amorphous Hf₆₀La₂₆Ti₁₄ oxide", "family": "amorphous high-κ oxides", "design": {"base": "Hf", "second": "Ti", "second_percent": 14, "third": "La", "third_percent": 26, "fourth": null, "fourth_percent": 0, "nitrogen": 0}, "nominal_atomic_percent": {"Hf": 20.91, "La": 9.06, "O": 65.16, "Ti": 4.88}, "method": "One cell of this glass, which learned potentials quenched from the melt and DFT then relaxed. One cell's values scatter about the glass's. Springs kept the hot anions from pairing. So fast a quench leaves more disorder than a real glass has, and the composition may really crystallise or unmix. VASP then calculated the cells in r²SCAN+rVV10 at one k-point, without spin. A cell counts as relaxed if no force is over 0.15 eV/Å. A learned potential proposes how the ions follow a strain or a field, and directions in which it slides are pinned. That can leave one cell's modulus a fifth too high. The moduli are Voigt's averages, an upper bound. Neighbours are counted within 1.32 times the cation's usual distance to its three nearest anions, and their means are over the cations. The mean bond length averages each kind of bond's median. The formation energy is from the elements' crystals and molecules, whose runs had their own cutoff and k-meshes, with no correction. The electrons' responses are plain r²SCAN's. The spectrum is of independent electrons on a finer mesh, with the empty bands raised by HSE06's shift. Tauc's line is fitted where α is 30,000 to 200,000 per cm, and no gap is given where it ends well below the cells' lowest transitions. The index is at 633 nm, from ε∞ in a finite field, with that spectrum's dispersion.", "check_against_measurements": {"summary": "Against measurements on dense films and bulk glasses of oxides and oxynitrides, this method's mean error, and its root-mean-square error in a change, were: density 1% low and 5% (45 cases); Young's modulus 18% low and 21% (29 cases); index 1% high and 3% (34 cases); dielectric constant κ 3% low and 37% (76 cases); Tauc gap 13% low and 23% (31 cases, and 1 with no value). Over amorphous materials of all sorts, they were 1% high and 2% for 50 bond lengths, and 1% high and 13% for 53 coordination numbers. No formation energy or thermal conductivity was compared.", "properties": {"density": {"bar": "met", "least_change_taken_as_resolved": "12%"}, "Young's modulus": {"bar": "missed, with an error in a change of 21% (23% among films), against a bar of 11% and 64% for predicting no change", "least_change_taken_as_resolved": "26%"}, "refractive index": {"bar": "missed, with an error in a change of 4.1% among films, against a bar of 3.5% and 19% for predicting no change", "least_change_taken_as_resolved": "7%"}, "dielectric constant κ": {"bar": "missed, with an error in a change of 37% (45% among films), against a bar of 15% and 90% for predicting no change", "least_change_taken_as_resolved": "57%"}, "Tauc gap": {"bar": "missed, with an error in a change of 23%, against a bar of 9% and 39% for predicting no change", "least_change_taken_as_resolved": "26%"}, "mean bond length": {"bar": "missed, with an error in a change of 2.7% among films, against a bar of 2% and 22% for predicting no change", "least_change_taken_as_resolved": "4%"}, "mean coordination number": {"bar": "missed, with an error in a change of 13% (15% among films), against a bar of 10% and 69% for predicting no change", "least_change_taken_as_resolved": "17%"}}}, "atoms_in_the_cell": {"Hf": 21, "La": 10, "O": 67, "Ti": 5}, "density_g_per_cm3": 7.719, "youngs_modulus_gpa": 127.694, "mean_coordination": 6.361, "mean_bond_length_angstrom": 2.22, "formation_energy_ev_per_atom": -3.698, "bulk_modulus_gpa": 114.409, "shear_modulus_gpa": 48.591, "failures": [], "structure_from_the_learned_potential": {"cubic_cell_side_angstrom": 11.194, "positions_angstrom": {"Hf": [[6.043, 5.247, 3.575], [2.452, 11.165, 1.889], [5.187, 7.78, 8.883], [8.441, 2.213, 8.992], [10.966, 5.504, 8.903], [10.963, 10.384, 4.118], [6.699, 2.908, 0.881], [5.326, 8.346, 5.51], [3.455, 2.319, 11.156], [8.375, 9.273, 6.771], [6.231, 2.517, 5.711], [9.188, 1.204, 5.989], [7.768, 6.554, 10.694], [2.547, 5.856, 10.122], [3.721, 0.005, 4.651], [5.818, 10.953, 7.711], [9.006, 3.721, 3.863], [5.807, 4.413, 9.25], [2.02, 8.025, 3.618], [10.731, 6.886, 5.456], [7.057, 11.182, 3.329]], "La": [[1.03, 2.721, 5.147], [10.13, 1.126, 1.146], [3.828, 5.385, 6.383], [7.554, 10.215, 10.812], [8.374, 8.051, 3.123], [8.002, 5.313, 6.944], [0.056, 8.375, 0.841], [0.899, 4.571, 1.649], [4.874, 8.447, 1.696], [10.951, 10.456, 8.777]], "O": [[7.769, 2.448, 6.988], [6.671, 6.385, 8.761], [3.499, 7.906, 10.338], [7.709, 4.069, 8.9], [2.229, 9.658, 8.23], [4.836, 9.856, 9.154], [8.359, 2.345, 11.01], [6.405, 8.739, 7.371], [7.24, 1.094, 1.69], [1.615, 6.688, 8.378], [5.543, 0.969, 4.481], [10.264, 3.578, 9.002], [1.229, 9.64, 10.545], [8.813, 7.527, 5.822], [7.428, 11.089, 6.456], [11.179, 1.31, 10.238], [6.469, 6.906, 2.617], [2.523, 0.913, 5.996], [2.818, 1.447, 3.448], [7.946, 1.738, 4.378], [2.984, 4.342, 0.172], [9.889, 10.359, 5.95], [5.622, 4.092, 7.226], [8.933, 7.411, 0.902], [0.44, 10.791, 2.186], [2.138, 4.008, 3.498], [4.715, 2.43, 1.636], [3.437, 11.124, 0.053], [9.311, 6.371, 9.468], [6.811, 9.257, 4.546], [3.996, 7.928, 3.995], [4.557, 10.134, 6.141], [1.703, 7.022, 5.491], [4.902, 1.487, 7.186], [10.932, 8.309, 3.87], [4.227, 10.514, 2.791], [9.643, 1.004, 7.959], [10.552, 5.584, 6.959], [4.229, 5.746, 8.974], [7.282, 4.239, 4.991], [7.024, 0.629, 9.132], [0.688, 6.29, 10.859], [9.784, 5.601, 4.131], [1.86, 1.885, 1.073], [9.893, 3.178, 5.579], [3.953, 7.669, 7.122], [4.42, 4.917, 2.535], [7.341, 4.006, 2.478], [2.718, 1.935, 9.315], [6.668, 4.949, 11.172], [2.375, 8.985, 1.808], [5.385, 2.776, 10.352], [8.859, 9.385, 8.632], [6.818, 9.659, 1.885], [0.114, 8.396, 6.964], [1.454, 4.314, 9.283], [5.817, 6.352, 5.384], [10.342, 3.191, 2.469], [4.761, 3.616, 4.656], [1.865, 9.978, 4.365], [10.823, 1.078, 4.609], [2.704, 3.47, 6.773], [9.737, 10.271, 11.185], [6.376, 8.065, 10.665], [1.219, 6.653, 2.414], [9.042, 10.479, 3.262], [0.898, 1.745, 7.57]], "Ti": [[2.944, 9.718, 9.996], [0.673, 2.536, 9.128], [3.778, 3.264, 3.114], [1.856, 8.084, 7.245], [3.009, 1.864, 7.443]]}}, "structure_relaxed_by_dft": {"cubic_cell_side_angstrom": 11.153, "positions_angstrom": {"Hf": [[6.012, 5.211, 3.576], [2.438, 11.143, 1.898], [5.155, 7.748, 8.854], [8.418, 2.22, 8.976], [10.951, 5.484, 8.849], [10.928, 10.339, 4.112], [6.667, 2.903, 0.874], [5.316, 8.302, 5.499], [3.448, 2.322, 11.125], [8.318, 9.246, 6.698], [6.203, 2.514, 5.721], [9.163, 1.213, 5.974], [7.735, 6.5, 10.614], [2.534, 5.861, 10.101], [3.716, 0.008, 4.64], [5.801, 10.912, 7.698], [8.966, 3.709, 3.846], [5.75, 4.391, 9.202], [2.024, 7.997, 3.59], [10.709, 6.855, 5.411], [7.036, 11.144, 3.329]], "La": [[1.033, 2.702, 5.122], [10.051, 1.106, 1.195], [3.774, 5.36, 6.344], [7.522, 10.151, 10.773], [8.351, 8.006, 3.103], [8.024, 5.27, 6.938], [0.044, 8.352, 0.84], [0.877, 4.55, 1.632], [4.858, 8.406, 1.676], [10.904, 10.414, 8.735]], "O": [[7.76, 2.474, 6.976], [6.624, 6.347, 8.713], [3.484, 7.873, 10.328], [7.659, 4.061, 8.904], [2.231, 9.632, 8.199], [4.817, 9.831, 9.15], [8.348, 2.379, 10.992], [6.372, 8.715, 7.363], [7.232, 1.074, 1.673], [1.629, 6.653, 8.326], [5.535, 0.963, 4.484], [10.213, 3.569, 8.919], [1.224, 9.615, 10.503], [8.798, 7.489, 5.796], [7.397, 11.094, 6.439], [11.106, 1.334, 10.232], [6.437, 6.881, 2.639], [2.5, 0.908, 5.961], [2.796, 1.459, 3.45], [7.935, 1.737, 4.354], [2.979, 4.338, 0.173], [9.858, 10.326, 5.927], [5.57, 4.038, 7.203], [8.894, 7.367, 0.862], [0.441, 10.739, 2.175], [2.122, 4.034, 3.532], [4.701, 2.407, 1.644], [3.414, 11.114, 0.061], [9.252, 6.314, 9.343], [6.853, 9.23, 4.602], [3.999, 7.915, 3.981], [4.545, 10.093, 6.119], [1.714, 6.967, 5.442], [4.873, 1.469, 7.172], [10.921, 8.269, 3.809], [4.232, 10.497, 2.775], [9.616, 1.004, 7.94], [10.571, 5.544, 6.891], [4.195, 5.734, 8.931], [7.257, 4.22, 4.986], [7.004, 0.63, 9.113], [0.646, 6.277, 10.785], [9.726, 5.599, 4.075], [1.854, 1.931, 1.113], [9.863, 3.183, 5.567], [3.934, 7.652, 7.08], [4.395, 4.908, 2.509], [7.309, 3.979, 2.481], [2.7, 1.922, 9.297], [6.627, 4.919, 11.15], [2.387, 8.964, 1.796], [5.362, 2.751, 10.316], [8.807, 9.341, 8.568], [6.797, 9.608, 1.904], [0.139, 8.366, 6.896], [1.451, 4.287, 9.269], [5.782, 6.311, 5.385], [10.298, 3.184, 2.443], [4.745, 3.604, 4.634], [1.869, 9.953, 4.331], [10.765, 1.083, 4.555], [2.675, 3.441, 6.78], [9.7, 10.215, 11.137], [6.335, 8.009, 10.626], [1.243, 6.629, 2.367], [9.025, 10.441, 3.233], [0.898, 1.662, 7.567]], "Ti": [[2.938, 9.699, 9.975], [0.65, 2.522, 9.1], [3.745, 3.262, 3.103], [1.879, 8.066, 7.208], [2.982, 1.828, 7.433]]}}, "run_times": ["melt and quench on the learned potential PET-MAD-S 1.6 (with VASP's single points, to correct its pressure), 6 runs (98 to 103 atoms): 4,089 to 4,927 s each on 4 vCPUs (Intel Xeon).", "r²SCAN+rVV10 relaxation in VASP, 6 runs (98 to 103 atoms): 682 to 13,172 s each on 16 vCPUs (AMD EPYC, Intel Xeon).", "r²SCAN response to a field in VASP, 4 runs (98 to 103 atoms): 2,029 to 3,817 s each on 16 vCPUs (AMD EPYC, Intel Xeon).", "r²SCAN+rVV10 force constants in VASP, 4 runs (98 to 103 atoms): 1,199 to 1,905 s each on 16 vCPUs (AMD EPYC, Intel Xeon).", "r²SCAN+rVV10 elastic constants in VASP, 6 runs (98 to 103 atoms): 1,280 to 4,667 s each on 16 vCPUs (AMD EPYC, Intel Xeon).", "HSE06 levels in VASP, 4 runs (98 to 103 atoms): 344 to 470 s each on 16 vCPUs (AMD EPYC, Intel Xeon).", "r²SCAN optical spectrum in VASP, 4 runs (98 to 103 atoms): 950 to 1,236 s each on 16 vCPUs (AMD EPYC)."]}